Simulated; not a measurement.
{"formula": "RbMnSbTe3", "space_group": "P2_1/m", "property": "electric field gradients and quadrupole couplings", "method": {"name": "r²SCAN+rVV10", "program": "dft", "known_error": "In our tests on 74 crystals, none a known magnet or with a U, 83 quadrupole couplings lay typically 10% from the measured ones, but small ones can be far off, and in four salts with nearly degenerate d orbitals Fe's Mössbauer splittings were mostly 1.6 to 3 times too large."}, "notes": ["The gradients are for atoms at rest. Vzz is the tensor's principal value of largest size. A coupling is the size of eQVzz/h, for the isotope's tabulated quadrupole moment Q (Stone, IAEA, INDC(NDS)-0833, 2021). A site's number counts its element's sites in the structure's order.", "Spin–orbit coupling is left out, which can move the gradients at and beside Sb and Te. In our tests it moved some heavy elements' by next to nothing, and Bi's in Bi₂Se₃ by over half.", "The gradients are those of the magnetic state, whose order, uneven filling of the orbitals or slight distortion can give a site a gradient or an asymmetry that the structure's symmetry forbids. Where it makes a site's atoms differ, the largest is given. An NQR line leaves out the hyperfine field of that order, which would split it.", "The remaining notes are on the crystal's structure and ground state.", "Without a U, the gap in r²SCAN+rVV10 of a compound with moments on an open d shell can be several times too narrow.", "With spin–orbit coupling a gap in r²SCAN+rVV10 is usually too narrow, so it needn't be nearer the real one than the gap without.", "r²SCAN+rVV10 can choose the wrong magnetic order, or give one to a crystal that really has none."], "caution": "The crystal's structure or ground state is in some doubt; see the notes after the results.", "structure": {"cell": {"a": 9.902, "b": 4.432, "c": 10.419, "beta": 107.74}, "sites": [["Rb", "2e", 0.2007, 0.25, 0.242], ["Mn", "2e", 0.0774, 0.25, 0.6017], ["Sb", "2e", 0.6675, 0.25, 0.126], ["Te", "2e", 0.1181, 0.25, 0.8728], ["Te", "2e", 0.54, 0.25, 0.8395], ["Te", "2e", 0.7954, 0.25, 0.468]], "relaxed_in": "r²SCAN+rVV10", "starting_structure": "a calculated one from the Alexandria database"}, "values": {"sites": {"Rb": {"Vzz_1e21_V_per_m2": -1.5, "asymmetry": 0.32, "isotope": "87Rb", "quadrupole_coupling_size_MHz": 4.85, "highest_NQR_line_MHz": 2.47}, "Mn": {"Vzz_1e21_V_per_m2": -0.99, "asymmetry": 0.08, "isotope": "55Mn", "quadrupole_coupling_size_MHz": 7.89, "highest_NQR_line_MHz": 2.36}, "Sb": {"Vzz_1e21_V_per_m2": -5.87, "asymmetry": 0.05, "Vzz_axis": "towards a neighbouring Te", "isotope": "121Sb", "quadrupole_coupling_size_MHz": 77.1, "highest_NQR_line_MHz": 23.1}, "Te1": {"Vzz_1e21_V_per_m2": -17.8, "asymmetry": 0.43}, "Te2": {"Vzz_1e21_V_per_m2": 22.4, "asymmetry": 0.07}, "Te3": {"Vzz_1e21_V_per_m2": -5.54, "asymmetry": 0.49}}}, "ground_state": {"method": "r²SCAN+rVV10", "program": "dft", "energy_above_hull_meV_per_atom": 11, "magnetic_order": "antiferromagnetic"}, "notes_on_the_results": {"notes": ["By Löwdin's projections, Sb's p orbital along the axis of Vzz holds 0.90 electrons, and the two across it 0.88 each on average. These counts move charge from anions to cations, so they compare only between sites with like neighbours, and to about 0.03 electron. In our tests an imbalance of under 0.2 electron followed the gradient poorly.", "The remaining notes are on the crystal's structure and ground state.", "The ground state's band edges weren't searched for again with spin–orbit coupling, so its gap with that may be too wide."]}, "run_times": {"this_property": ["r²SCAN+rVV10 single point with electric field gradients (24 atoms, 56 k-points, spin-polarised): 2.7 min on 16 vCPUs (Intel Xeon).", "r²SCAN+rVV10 single point (24 atoms, 56 k-points, spin-polarised): 2.2 min on 16 vCPUs (Intel Xeon).", "Together these used 78 vCPU-minutes."]}}